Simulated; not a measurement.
{"formula": "Yb2Pd3Ge5", "space_group": "Ibam", "property": "orbital make-up of the electronic states", "method": {"name": "r²SCAN, with Löwdin's projections of the states", "program": "our DFT code", "known_error": "In our tests on 61 crystals, our DFT code and VASP agreed within 0.05 eV on a centre and 1 point on a share nine times in ten, but another choice of orbitals often changes a share by 10 to 60% of itself, and typically moves a centre by 0.1 eV, or by 0.3 for an early metal's d and 0.7 for a metal's p."}, "notes": ["Our DFT code projects the states on free atoms' orbitals, made orthogonal by Löwdin's method, and our own script averages over energy, so counts and shares are approximate.", "A shell's centre is the mean energy of the middle 80% of its filled states, over all its element's atoms, and its marks are the means around their 10% and 90% points. Its count includes its share of the bonds, so a formally empty shell has one too.", "Energies are from the Fermi level, and states are counted down to −12 eV, or −17 for Yb 5d, Ge 4s and Ge 4p. A shell may have gaps between its marks, so its centre is a mean and needn't be a level. Weight in a distant band can pull a mark far out, and the centre too.", "Densities of states are of both spins, and are converged to about 5%, except beside narrow peaks and in dips. Those at the Fermi level are averaged over about 0.1 eV, so beside a steep edge they take in its tail.", "The rest of the states lies in shells that aren't named, such as most elements' outer s, or in no orbital, as between the atoms. Most metals' empty p shells aren't projected on, so their neighbours' counts and shares take in part of that weight.", "The d shell of Yb is wide enough to take in part of the neighbours' states, so its weight in the filled states and at the Fermi level can be too high.", "These states are calculated without spin–orbit coupling, which would split Yb 4f.", "The remaining notes are on the crystal's structure and ground state.", "r²SCAN binds trivalent Yb too weakly, by about 0.6 eV for each Yb atom beyond its usual error, and divalent YbCl₂ by 0.4, in our tests against measurement. It also puts Yb's filled 4f levels too high, which narrows the gap of a compound of divalent Yb or closes it."], "caution": "The crystal's structure or ground state is in some doubt; see the notes after the results.", "structure": {"cell": {"a": 10.273, "b": 11.936, "c": 6.04}, "sites": [["Yb", "8j", 0.229, 0.3687, 0], ["Pd", "4a", 0, 0, 0.25], ["Pd", "8j", 0.1101, 0.6416, 0], ["Ge", "4b", 0.5, 0, 0.25], ["Ge", "8g", 0, 0.2222, 0.25], ["Ge", "8j", 0.1591, 0.104, 0]], "relaxed_in": "r²SCAN", "starting_structure": "a calculated one from the Open Quantum Materials Database"}, "values": {"filled_shells": {"Yb 5d": {"electrons_per_atom": 1.9, "centre_eV": -4.06, "lower_mark_eV": -10.3, "upper_mark_eV": -0.6}, "Yb 4f": {"electrons_per_atom": 13.7, "centre_eV": -0.34, "lower_mark_eV": -0.4, "upper_mark_eV": -0.3}, "Pd 4d": {"electrons_per_atom": 9.2, "centre_eV": -3.99, "lower_mark_eV": -5.6, "upper_mark_eV": -2.1}, "Ge 4s": {"electrons_per_atom": 1.3, "centre_eV": -8.89, "lower_mark_eV": -11.6, "upper_mark_eV": -2.8}, "Ge 4p": {"electrons_per_atom": 2.7, "centre_eV": -3.56, "lower_mark_eV": -7.4, "upper_mark_eV": -0.8}}, "states_at_the_fermi_level_per_eV_per_atom": 0.48, "mean_states_per_eV_per_atom_in_ranges_from_the_fermi_level": {"−1.5 to 0 eV": 2.24, "−0.3 to 0 eV": 2.57, "0 to 0.3 eV": 0.36, "0 to 1.5 eV": 0.32}, "shares_at_the_fermi_level_percent": {"Yb 4f": 38, "Ge 4p": 29, "Yb 5d": 13, "Pd 4d": 11, "Ge 4s": 6, "the rest": 4}, "states_at_the_fermi_level_per_eV_per_atom_of_its_element": {"Yb 5d": 0.3, "Yb 4f": 0.91, "Pd 4d": 0.17, "Ge 4s": 0.056, "Ge 4p": 0.27}}, "ground_state": {"method": "r²SCAN", "program": "our DFT code", "energy_above_hull_meV_per_atom": 4, "magnetic_order": "none"}, "notes_on_the_results": {"notes": ["Within 1.5 eV of the Fermi level the density of states, per eV and atom and averaged over about 0.1 eV, is highest (11.96) at −0.35 eV. It stays above half of that from −0.42 to −0.23 eV. Within 1.5 eV of the Fermi level it is lowest (0.26) at +0.95 eV.", "The remaining notes are on the crystal's structure and ground state.", "Spin–orbit coupling takes the ground state's density of states at the Fermi level from 0.48 to 1.03 per eV per atom. So large a change may come from a sharp peak, and is then unreliable."]}, "run_times": {"this_property": ["Our DFT code, r²SCAN single point with density of states (20 atoms, 7×7×7 k-mesh, 13×13×13 k-mesh for the density of states): 5.2 min on 16 vCPUs (Intel Xeon)."]}}